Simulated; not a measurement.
{"formula": "NaSrAg2Te4", "space_group": "I4mm", "property": "relaxed structure and formation energy", "method": {"name": "r²SCAN+rVV10", "program": "dft"}, "notes": ["A learned potential took the relaxation's first steps, and DFT finished it. No distortion of lower symmetry was looked for, except any that an order of spins or orbitals brings, so the crystal may be unstable against one.", "The values with spin–orbit coupling rest on a further run, with no atom moved. All the others leave it out.", "The hull is built from a list of measured and predicted phases of these elements, in the same method. Most of those were relaxed by a learned potential and then loosely by DFT, which in a few left the potential's cell as it was.", "In our tests the cohesive energies of 22 transition metals missed by 0.4 eV per atom on average, and a compound carries its elements' errors in proportion.", "The states at the Fermi level are averaged over about 0.1 eV.", "A label such as Te1 counts that element's sites, in the structure's order.", "Our list of phases has no other structure of this formula, so none was compared."], "structure": {"cell": {"a": 4.424, "c": 22.753}, "sites": [["Na", "2a", 0, 0, 0], ["Ag", "4b", 0, 0.5, 0.1227], ["Sr", "2a", 0, 0, 0.7593], ["Te", "2a", 0, 0, 0.2091], ["Te", "2a", 0, 0, 0.544], ["Te", "4b", 0, 0.5, 0.3773]], "relaxed_in": "r²SCAN+rVV10", "before_relaxation": {"source": "a calculated one, made by putting other elements into a structure from the Materials Project or the Crystallography Open Database and relaxing it with the learned potential PET-OMat", "space_group": "I4mm", "cell": {"a": 4.482, "c": 23.053}, "sites": [["Na", "2a", 0, 0, 0], ["Ag", "4b", 0, 0.5, 0.1228], ["Sr", "2a", 0, 0, 0.7589], ["Te", "2a", 0, 0, 0.2081], ["Te", "2a", 0, 0, 0.5443], ["Te", "4b", 0, 0.5, 0.3752]]}}, "values": {"formation_energy_eV_per_atom": -0.763, "energy_above_hull_meV_per_atom": 9, "cohesive_energy_eV_per_atom": 3.19, "band_gap_eV": 0.0, "states_at_fermi_level_per_eV_per_atom": 0.2, "unenhanced_sommerfeld_coefficient_mJ_per_K2_per_mol_of_atoms": 0.48, "density_g_per_cm3": 6.24, "volume_Å3_per_atom": 27.83, "magnetic_order": "none", "formation_energy_with_spin_orbit_eV_per_atom": -0.757, "band_gap_with_spin_orbit_eV": 0.0, "states_at_fermi_level_with_spin_orbit_per_eV_per_atom": 0.16, "dimensions_of_bonding": 3, "is_polar": true, "nearest_neighbours_Å": {"Ag–Te": 2.85, "Te–Te": 3.13, "Na–Te": 3.28, "Sr–Te": 3.33}, "neighbours": {"Na": "8 Te (4 at 3.28 and 4 at 3.56 Å) and 4 Ag at 3.56 Å", "Ag": "4 Te (2 at 2.85 and 2 at 2.96 Å), 4 Ag at 3.13 Å and 2 Na at 3.56 Å [AgTe₄ tetrahedron, angles 97 to 115°]", "Sr": "8 Te (4 at 3.33 and 4 at 3.48 Å)", "Te1": "4 Ag at 2.96 Å and 4 Sr at 3.33 Å", "Te2": "4 Ag at 2.85 Å and 4 Na at 3.28 Å", "Te3": "4 Te at 3.13 Å, 2 Sr at 3.48 Å and 2 Na at 3.56 Å"}, "shortest_distances_of_other_pairs_Å": {"Ag–Sr": 3.81}, "lowest_mixture_of_other_formulas": [{"formula": "Ag2Te", "space_group": "P2_1/c", "share_of_atoms": 0.3, "formation_energy_eV_per_atom": -0.081, "structure_is_from": "the Materials Project"}, {"formula": "NaTe3", "space_group": "P-3c1", "share_of_atoms": 0.3, "formation_energy_eV_per_atom": -0.471, "structure_is_from": "the Materials Project"}, {"formula": "SrTe", "space_group": "Fm-3m", "share_of_atoms": 0.25, "formation_energy_eV_per_atom": -2.04, "structure_is_from": "the Materials Project"}, {"formula": "NaAgTe", "space_group": "P4/nmm", "share_of_atoms": 0.15, "formation_energy_eV_per_atom": -0.638, "structure_is_by_analogy": true}], "energy_above_that_mixture_meV_per_atom": 9}, "notes_on_the_results": {"notes": ["Through its 8 Te, Na shares faces with 4 Na and 1 Sr, edges with 4 Ag, and corners with 4 Na, 8 Ag and 4 Sr. Through its 4 Te, Ag shares edges with 2 Na, 4 Ag and 2 Sr, and corners with 4 Na, 4 Ag (Ag–Te–Ag 97 to 102°) and 4 Sr. Through its 8 Te, Sr shares faces with 1 Na and 4 Sr, edges with 4 Ag, and corners with 4 Na, 8 Ag and 4 Sr.", "The formation energy is relative to bcc Na, fcc Ag, fcc Sr (ferromagnetic in r²SCAN+rVV10, unlike the real metal; the moments lower that metal by about 8 meV per Sr atom) and trigonal Te.", "No lower state came from starting with parallel spins."], "on_the_method": {"known_error": "On compounds with a large volume per atom in our tests, it missed measured formation enthalpies by 0.06 eV per atom and volumes by 1.7% on average. Its competing phases and elements may have used any of our builds. Put on one zero, their energies agreed within 0.13 meV per atom in nine of ten, but about one magnetic run in fifty ended in another state."}}, "run_times": {"relaxation_and_ground_state": ["r²SCAN+rVV10 single point, 4 runs (8 atoms): from 13 s (144 k-points, light settings) to 44 s (144 k-points, spin-polarised, light settings) on 4 vCPUs (Intel Xeon), summing to 1.8 min.", "r²SCAN+rVV10 relaxation, 2 runs (8 atoms): 13 s (243 k-points, 6 steps) and 24 s (512 k-points, 4 steps) on 16 vCPUs (Intel Xeon).", "r²SCAN+rVV10 single point with band energies (8 atoms, 243 k-points, bands at 127 k-points): 17 s on 16 vCPUs (Intel Xeon).", "r²SCAN+rVV10 single point with density of states (8 atoms, 147 k-points, 1,176-point k-mesh for the density of states): 12 s on 16 vCPUs (Intel Xeon).", "r²SCAN+rVV10+SOC single point with density of states (8 atoms, 147 k-points, 1,176-point k-mesh for the density of states): 31 s on 16 vCPUs (Intel Xeon).", "Together these used 33 vCPU-minutes."]}}